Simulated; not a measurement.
{"formula": "KMnNpCl6", "space_group": "P-31c", "property": "band gap", "method": {"name": "HSE06, without phonons or spin–orbit coupling", "program": "dft", "known_error": "We have no test on such magnets, and in our tests on four magnetic dioxides of actinides HSE06 missed the measured gap by 0.3 eV on average."}, "notes": ["Excitations within a partly filled d shell can absorb light far below this gap.", "Spin–orbit coupling, which is left out, splits a partly filled f shell, and may change this gap markedly.", "The remaining notes are on the crystal's structure and ground state.", "A partly filled 5f shell has several states in r²SCAN, and a calculation can end in one that is up to 0.1 eV per atom above the lowest, with another gap and another ranking of the magnetic orders.", "The ground state's moments on neptunium are the spins alone, without the orbital moments that spin–orbit coupling brings. The real moments on neptunium, and their order, may be quite different, or they may vanish.", "r²SCAN puts the filled 5f levels of neptunium too high and the empty ones too low, so the real gap may be much wider than r²SCAN's, as it was by 1.5 to 2 eV in our tests of three dioxides.", "r²SCAN+U+rVV10 can choose the wrong magnetic order, or give one to a crystal that really has none."], "caution": "The crystal's structure or ground state is in some doubt; see the notes after the results.", "values": {"band_gap_eV": 3.76, "gap_type": "indirect, but nearly direct", "valence_top_at": "Γ", "conduction_bottom_at": "M", "least_direct_gap_eV": 3.79, "least_direct_gap_at": "M", "band_gap_with_spin_orbit_eV": null, "sizes_of_the_largest_moments_within_atomic_spheres_μB": {"Mn": 4.5, "Np": 3.69}}, "structure": {"cell": {"a": 6.888, "c": 12.969}, "sites": [["K", "2b", 0, 0, 0], ["Mn", "2c", "1/3", "2/3", 0.25], ["Np", "2d", "2/3", "1/3", 0.25], ["Cl", "12i", 0.022, 0.3787, 0.1353]], "relaxed_in": "r²SCAN+U+rVV10 (U = 1.7 eV on Mn)", "starting_structure": "a calculated one from the Alexandria database"}, "ground_state": {"method": "r²SCAN+U+rVV10", "program": "dft", "energy_above_hull_meV_per_atom": 66, "band_gap_eV": 1.9, "band_gap_with_spin_orbit_eV": 1.73, "magnetic_order": "antiferromagnetic", "kind_of_order_is_decided_in_this_method": false}, "notes_on_the_results": {"notes": ["HSE06 with spin–orbit coupling isn't set up here for magnets. The change that the coupling makes in r²SCAN+U+rVV10 would leave a gap of 3.59 eV, but what it does to this partly filled shell there needn't hold in HSE06.", "The remaining notes are on the crystal's structure and ground state.", "The magnetic order is undecided, since the lowest states are too close to rank with confidence.", "A distortion to a lower symmetry strains the crystal by up to 0.9% and shifts atoms by up to 0.05 Å, which is averaged out in the structure that is given."]}, "run_times": {"this_property": ["HSE06 single point with band energies, 2 runs (18 atoms, 18 k-points, bands at 7 k-points, spin-polarised): 8.4 to 11 min each on 32 vCPUs.", "PBEsol+U single point, 2 runs (18 atoms, 9 k-points, spin-polarised): 36 s to 6.0 min each on 4 vCPUs (Intel Xeon).", "PBEsol+U search for the lowest filling of the orbitals (18 atoms, 9 k-points, spin-polarised, light settings): 5.0 min on 4 vCPUs (Intel Xeon).", "Together these used 11 vCPU-hours."]}}